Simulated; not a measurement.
{"formula": "Hf2AuSb3", "space_group": "P-4m2", "property": "Mössbauer parameters", "of": {"nucleus": "197Au"}, "method": {"name": "r²SCAN", "program": "dft", "known_error": "Those of linear gold(I) were 11 to 38% too small, and those of square-planar gold(III) up to 1.9 mm/s off, most of all where the measured one is near zero."}, "notes": ["Spin–orbit coupling is left out, which can move the gradients at and beside Hf, Au and Sb. In our tests it moved some heavy elements' by next to nothing, and Bi's in Bi₂Se₃ by over half.", "The line was fitted to shifts from −1.47 to +2.45 mm/s, so one outside that range may be further off."], "values": {"sites": {"Au": {"isomer_shift_mm_per_s": null, "quadrupole_splitting_mm_per_s": 1.81, "Vzz_1e21_V_per_m2": 17.0, "asymmetry": 0, "Vzz_axis": "along c"}}}, "structure": {"cell": {"a": 3.983, "c": 8.576}, "sites": [["Hf", "2g", 0, 0.5, 0.2681], ["Au", "1a", 0, 0, 0], ["Sb", "1b", 0.5, 0.5, 0], ["Sb", "2g", 0, 0.5, 0.6232]], "relaxed_in": "r²SCAN", "starting_structure": "a calculated one, made by putting other elements into a structure from the Materials Project or the Crystallography Open Database and relaxing it with the learned potential PET-OMat"}, "ground_state": {"method": "r²SCAN", "program": "dft", "energy_above_hull_meV_per_atom": 29, "magnetic_order": "none"}, "notes_on_the_results": {"notes": ["The parameters are for atoms at rest. Velocities are for the γ ray of 77.3 keV. The splitting has the sign of eQVzz, for the ground level's tabulated quadrupole moment Q of +547 mb (Stone, IAEA, INDC(NDS)-0833, 2021).", "At Au the isomer shift comes out as +3.94 mm/s.", "By Löwdin's projections in the DFT code, Au's d orbitals hold 9.60 electrons, and dxy + dx²−y² − (dxz + dyz)/2 − dz² is −0.03, with z along the axis of Vzz. These counts move charge from anions to cations, so they compare only between sites with like neighbours, and to about 0.03 electron. A positive imbalance makes Vzz more positive, but uneven p orbitals, which aren't counted, often outweigh it.", "The isomer shift is against a source in Pt, from the density at the nucleus by a straight line that is fitted to the measured shifts of 12 sites. It misses those by nearly a fifth of their range, so the shift isn't given as a value."]}, "run_times": {"this_property": ["r²SCAN single point with electric field gradients (6 atoms, 2,890 k-points): 2.1 min on 4 vCPUs (Intel Xeon).", "r²SCAN single point with electric field gradients on a coarser k-mesh as a check (6 atoms, 1,280 k-points): 67 s on 4 vCPUs (Intel Xeon).", "r²SCAN single point (6 atoms, 648 k-points): 29 s on 4 vCPUs (AMD EPYC).", "Together these used 15 vCPU-minutes."]}}